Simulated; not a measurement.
{"formula": "CePt3B", "space_group": "P4mm", "property": "a calculation that gave no result", "of": {"calculation": "magnetocrystalline anisotropy", "settings": {"functional": "r2SCAN", "self-consistent": false}}, "method": {"name": "magnetocrystalline anisotropy, for the crystal as relaxed in r²SCAN", "program": "dft"}, "notes": ["The remaining notes are on the crystal's structure and ground state.", "r²SCAN leaves the 4f electron of trivalent Ce at the Fermi level, which can make an insulator a metal. A partly filled 4f shell has several states in r²SCAN, and a calculation can end in one that is up to 0.1 eV per atom above the lowest.", "r²SCAN can give a metal moments that are too large, or that the real one lacks, and can choose the wrong order."], "caution": "The crystal's structure or ground state is in some doubt; see the notes after the results.", "structure": {"cell": {"a": 3.999, "c": 5.135}, "sites": [["Ce", "1a", 0, 0, 0], ["Pt", "1b", 0.5, 0.5, 0.1224], ["Pt", "2c", 0.5, 0, 0.5215], ["B", "1b", 0.5, 0.5, 0.7109]], "relaxed_in": "r²SCAN", "starting_structure": "a calculated one from the Materials Project"}, "ground_state": {"method": "r²SCAN", "program": "dft", "energy_above_hull_meV_per_atom": 0, "magnetic_order": "ferromagnetic", "kind_of_order_is_decided_in_this_method": false}, "notes_on_the_results": {"notes": ["The anisotropy is not settled, since the spins' response to spin–orbit coupling could not be solved.", "The remaining notes are on the crystal's structure and ground state.", "The magnetic order is undecided, since the lowest states are too close to rank with confidence."]}, "run_times": {"this_calculation": ["r²SCAN single point with force-theorem magnetic anisotropy, stopped by an error (5 atoms, 500 k-points, spin-polarised): 27 s on 16 vCPUs (AMD EPYC)."]}}